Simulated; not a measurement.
{"formula": "C12H19Ga", "space_group": "P-1", "property": "refractive index and optical absorption", "method": {"name": "r²SCAN+rVV10 by independent particles, moved to HSE06's gap, without excitons, local fields, phonons or spin–orbit coupling", "program": "dft", "known_error": "In our tests on three crystals of molecules or rare-gas atoms the refractive index was 6 to 9% too high, partly because their relaxed cells are denser than the measured ones."}, "notes": ["Local fields, which are strong in a molecule or a molecular ion, would lower the index most along its bonds, and can halve the birefringence.", "The onsets rest on HSE06's gap, which is too narrow in such crystals, and leave out excitons, which lower a real edge and so take back much of that error, or reverse it. In our two tests, that gap lay 0.3 and 0.4 eV above the measured edge of absorption.", "Coordinates of k are in the reciprocal axes of the conventional cell.", "The remaining notes are on the crystal's structure and ground state.", "In a crystal of molecules, the gap in r²SCAN+rVV10 was typically 35 to 45% narrower than by G₀W₀ in our tests."], "structure": {"cell": {"a": 6.508, "b": 6.883, "c": 12.491, "alpha": 87.48, "beta": 89.37, "gamma": 82.44}, "sites": [["Ga", "2i", 0.0819, 0.2541, 0.3933], ["C", "2i", 0.0015, 0.8619, 0.2719], ["C", "2i", 0.0299, 0.747, 0.4593], ["C", "2i", 0.0781, 0.143, 0.6243], ["C", "2i", 0.1125, 0.6465, 0.7209], ["C", "2i", 0.1423, 0.6441, 0.0637], ["C", "2i", 0.1936, 0.7577, 0.246], ["C", "2i", 0.2206, 0.6413, 0.4325], ["C", "2i", 0.252, 0.9754, 0.0844], ["C", "2i", 0.2732, 0.7633, 0.1307], ["C", "2i", 0.3015, 0.6461, 0.3285], ["C", "2i", 0.3742, 0.1471, 0.377], ["C", "2i", 0.5005, 0.6751, 0.1218], ["H", "2i", 0.0226, 0.3008, 0.9312], ["H", "2i", 0.0495, 0.6808, 0.8001], ["H", "2i", 0.0892, 0.0516, 0.79], ["H", "2i", 0.092, 0.046, 0.0849], ["H", "2i", 0.149, 0.4873, 0.7183], ["H", "2i", 0.1623, 0.4903, 0.092], ["H", "2i", 0.1898, 0.6505, 0.9795], ["H", "2i", 0.2289, 0.0602, 0.6087], ["H", "2i", 0.2566, 0.7105, 0.7099], ["H", "2i", 0.3114, 0.5542, 0.4946], ["H", "2i", 0.3062, 0.9766, 0.0012], ["H", "2i", 0.3451, 0.0642, 0.1296], ["H", "2i", 0.3929, -0.011, 0.395], ["H", "2i", 0.4303, 0.1721, 0.2955], ["H", "2i", 0.3998, 0.2489, 0.8291], ["H", "2i", 0.4513, 0.5629, 0.3128], ["H", "2i", 0.4714, 0.212, 0.4326], ["H", "2i", 0.4481, 0.3125, 0.9614], ["H", "2i", 0.4753, 0.4803, 0.8533]], "relaxed_in": "r²SCAN+rVV10", "starting_structure": "a measured one from the Crystallography Open Database"}, "values": {"refractive_index_at_long_wavelengths": 1.72, "electronic_permittivity": 2.94, "refractive_index_at_589_nm": 1.75, "refractive_index_at_589_nm_by_polarisation": {"at 36° from b": 1.62, "at 44° from a": 1.8, "at 17° from c": 1.83}, "birefringence_at_long_wavelengths": 0.178, "birefringence_at_589_nm": 0.203, "abbe_number": 28, "onset_of_direct_absorption_at_1_per_μm_eV": 4.74, "onset_above_band_gap_eV": 0.07, "onset_of_direct_absorption_at_10_per_μm_eV": 4.99, "direct_absorption_at_589_nm_per_μm": 0, "efficiency_of_an_ideal_solar_cell_0.5_μm_thick_by_direct_absorption_percent": 0.0}, "ground_state": {"method": "r²SCAN+rVV10", "program": "dft", "energy_above_hull_meV_per_atom": 102, "magnetic_order": "none"}, "notes_on_the_results": {"notes": ["Every transition is moved up by 0.72 eV, which makes the least direct gap 4.67 eV, as in HSE06. That is also its band gap.", "The transition across r²SCAN+rVV10's least direct gap, at the zone-boundary point k = (0, 0, 0.5), is forbidden or nearly so: its Kane energy 2|p|²/m is under 0.01 eV. The first transition at that point whose mean Kane energy is 1 eV or more lies 0.47 eV higher.", "Some polarisation reaches 1 per μm at 4.71 eV, and at 5.07 eV all of them do, a spread of 0.35 eV. The first polarisation lies at 27° from b and the last at 34° from a, 83° apart.", "Up to 12 eV, the mean ε₂, smoothed by 0.1 eV, has peaks of 3.5 at 5.3 eV and 2.8 at 6.0 eV.", "The remaining notes are on the crystal's structure and ground state.", "Its volume ends 6% smaller than in the measured structure from which it began. The calculation leaves out thermal and zero-point expansion."]}, "run_times": {"this_property": ["HSE06 single point with band energies (64 atoms, 12 k-points, bands at 7 k-points): 29 s on 16 vCPUs (Intel Xeon).", "r²SCAN+rVV10 single point with independent-particle optics (64 atoms, 32 k-points, 223 bands, k·p interpolation between the k-points): 95 s on 16 vCPUs (Intel Xeon).", "r²SCAN+rVV10 single point with independent-particle optics (64 atoms, 32 k-points, 1 k-point for the optics, 93 empty bands): 27 s on 16 vCPUs (AMD EPYC).", "Together these used 40 vCPU-minutes."]}}